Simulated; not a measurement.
{"formula": "La5CTe4", "space_group": "I4", "property": "Bader charges", "method": {"name": "r²SCAN+rVV10, with Bader's analysis of the density", "program": "our DFT code", "known_error": "In our tests on over 100 crystals, our DFT code's and VASP's mean charges of an element differed by 0.01 e in the median, and by about 0.3 e at most, in perchlorates, where our DFT code's match a calculation with all the electrons."}, "notes": ["A Bader charge is not an oxidation state: in a salt it's usually smaller, and in an alloy it also counts how the atoms share the space.", "Our own script averages the atoms' charges, and gives any maximum of the density on a bond between two like atoms of a non-metal or metalloid to those atoms.", "Electrons between the atoms, as in an electride, count as an atom's unless the density has a maximum there.", "The values leave out spin–orbit coupling."], "structure": {"cell": {"a": 9.905, "c": 6.394}, "sites": [["La", "2a", 0, 0, 0], ["La", "8c", 0.0919, 0.2551, 0.4465], ["C", "2a", 0, 0, 0.4028], ["Te", "8c", 0.0858, 0.3081, 0.9481]], "relaxed_in": "r²SCAN+rVV10", "starting_structure": "a calculated one from the Alexandria database"}, "values": {"mean_charges_e": {"La": 1.52, "C": -2.09, "Te": -1.38}, "mean_basin_volumes_Å3": {"La": 24.4, "C": 24.6, "Te": 41.7}}, "ground_state": {"method": "r²SCAN+rVV10", "program": "our DFT code", "energy_above_hull_meV_per_atom": 57, "magnetic_order": "none"}, "run_times": {"this_property": ["Our DFT code, r²SCAN+rVV10 single point with Bader charges (10 atoms, 320 k-points): 30 s on 16 vCPUs (AMD EPYC)."]}}